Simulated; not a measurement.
{"formula": "ThRu2", "space_group": "Fd-3m", "property": "surface energy and work function", "of": {"face": "(1 0 0)", "terminations": ["half a plane of Th, with 2 Ru at 0.96 Å beneath it as cut", "half a plane of Th, with 2 Ru at 0.95 Å beneath it as cut"]}, "method": {"name": "r²SCAN on a slab", "program": "dft"}, "notes": ["The cut leaves half of one plane on each side, and a face that ends in a whole plane can have very different values.", "The slab's two sides differ, so its energy and stress are their means, and any pair of numbers is in the order of the terminations.", "The slab is bare and stoichiometric. A learned potential (PET-OMat) chose its cut and starting positions, from which r²SCAN relaxed it.", "The values leave out spin–orbit coupling.", "The remaining notes are on the crystal's structure and ground state.", "The magnetic orders were compared without spin–orbit coupling, which is strong on Ru, and can change which is lowest."], "caution": "Some of these results are doubtful; see the notes after them.", "values": {"mean_surface_energy_J_per_m2": null, "work_function_eV": null}, "structure": {"origin_choice": 2, "cell": {"a": 7.638}, "sites": [["Th", "8a", 0.125, 0.125, 0.125], ["Ru", "16d", 0.5, 0.5, 0.5]], "relaxed_in": "r²SCAN", "starting_structure": "a measured one from the Crystallography Open Database", "slab": {"atoms": 72, "thickness_A": 11.5, "surface_cell": {"a": 10.84, "b": 10.76, "gamma": 90.0}}}, "ground_state": {"method": "r²SCAN", "program": "dft", "energy_above_hull_meV_per_atom": 59, "magnetic_order": "ferrimagnetic", "kind_of_order_is_decided_in_this_method": false}, "notes_on_the_results": {"notes": ["More than 3.5 Å below the face, neighbouring atoms move 0.5 Å against each other as the slab relaxes, so it may no longer be a piece of this crystal. So its figures are unreliable, and none is given as a value.", "The cut breaks 34.3 Th–Ru (3.16 to 3.19 Å), 13.7 Ru–Ru (2.69 to 2.71 Å) and 6.9 Th–Th (3.30 to 3.32 Å) bonds per nm², for the two new faces together.", "The remaining notes are on the crystal's structure and ground state.", "The magnetic order is undecided, since the lowest states are too close to rank with confidence. DFT often gives a metal weak moments that the real one lacks, so this one's may not be real.", "In its magnetic order, a distortion strains the crystal by up to 0.8%, which is averaged out in the structure that is given."], "on_the_method": {"known_error": "None applies, since it gives no value."}}, "run_times": {"this_property": ["The learned potential PET-OMat, first guess at the structure, which DFT may not use (12 atoms): 7 s on 4 vCPUs (Intel Xeon).", "The learned potential PET-OMat, screening and relaxations of candidate slabs, 3 runs (at most 96 atoms): from 77 s (1 face) to 6.8 min (7 faces) on 16 vCPUs (AMD EPYC), summing to 9.8 min.", "r²SCAN relaxation in a fixed cell, 6 runs (spin-polarised, cell with vacuum): from 4.1 min (24 atoms, 49 k-points, 5 steps) to 85 min (48 atoms, 28 k-points, 22 steps) on 16 vCPUs, summing to 2.4 h.", "r²SCAN relaxation in a fixed cell, 4 runs (spin-polarised, cell with vacuum): from 22 s (36 atoms, 28 k-points, 8 steps) to 1.7 min (72 atoms, 16 k-points, 23 steps) on one H100 GPU, summing to 3.9 min.", "r²SCAN single point, 7 runs: from 2.1 min (12 atoms, 968 k-points, spin-polarised) to 11 min (48 atoms, 66 k-points, spin-polarised, cell with vacuum) on 16 vCPUs, summing to 40 min.", "r²SCAN single point, 4 runs (spin-polarised): from 10 s (12 atoms, 935 k-points) to 23 s (48 atoms, 66 k-points, cell with vacuum) on one H100 GPU, summing to 69 s.", "r²SCAN single point, 2 runs: 5.0 min (24 atoms, 510 k-points) and 11 min (12 atoms, 900 k-points, spin-polarised) on 4 vCPUs.", "Together these used 52 vCPU-hours and 5.1 min of an H100.", "These runs were for 7 cuts of its faces together."]}}